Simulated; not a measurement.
{"formula": "Na2S2O3", "space_group": "P2_1/c", "property": "refractive index and optical absorption", "method": {"name": "r²SCAN by independent particles, moved to HSE06's gap, without excitons, local fields, phonons or spin–orbit coupling", "program": "dft", "known_error": "In our tests on 54 crystals with direct gaps over 1.2 eV, it missed the refractive index measured below the gap by 3% on average, while Abbe numbers were about a quarter too high, and absorption near the edge was often only half the measured."}, "notes": ["Local fields, which are strong in a molecule or a molecular ion, would lower the index most along its bonds, and can halve the birefringence.", "Coordinates of k are in the reciprocal axes of the conventional cell.", "The remaining notes are on the crystal's structure and ground state.", "The gap in r²SCAN is typically 20 to 30% too narrow, by our tests."], "structure": {"cell": {"a": 8.48, "b": 8.077, "c": 6.4, "beta": 96.81}, "sites": [["Na", "4e", 0.0464, 0.1967, 0.1236], ["Na", "4e", 0.4177, 0.6261, 0.7046], ["S", "4e", 0.2331, 0.5479, 0.2044], ["S", "4e", 0.2883, 0.1047, 0.4753], ["O", "4e", 0.1182, 0.0372, 0.824], ["O", "4e", 0.1634, 0.7041, 0.1163], ["O", "4e", 0.3834, 0.5857, 0.3394]], "relaxed_in": "r²SCAN", "starting_structure": "a measured one from the Crystallography Open Database"}, "values": {"refractive_index_at_long_wavelengths": 1.68, "electronic_permittivity": 2.83, "refractive_index_at_589_nm": 1.71, "refractive_index_at_589_nm_by_polarisation": {"at 24° from a": 1.65, "along b": 1.71, "at 18° from c": 1.75}, "birefringence_at_long_wavelengths": 0.093, "birefringence_at_589_nm": 0.103, "abbe_number": 41, "onset_of_direct_absorption_at_1_per_μm_eV": 5.8, "onset_above_band_gap_eV": 0.12, "onset_of_direct_absorption_at_10_per_μm_eV": 6.15, "direct_absorption_at_589_nm_per_μm": 0, "efficiency_of_an_ideal_solar_cell_0.5_μm_thick_by_direct_absorption_percent": 0.0}, "ground_state": {"method": "r²SCAN", "program": "dft", "energy_above_hull_meV_per_atom": 44, "magnetic_order": "none"}, "notes_on_the_results": {"notes": ["Every transition is moved up by 0.86 eV, which makes the least direct gap 5.73 eV, as in HSE06. The band gap in HSE06 is 5.69 eV, and without phonons nothing is absorbed between the two.", "The transition across r²SCAN's least direct gap, at the zone-boundary point k = (0.5, 0, 0), is forbidden or nearly so: its Kane energy 2|p|²/m is under 0.01 eV. The first transition at that point whose mean Kane energy is 1 eV or more lies 1.84 eV higher.", "The polarisations' onsets lie close together: their spread, from where one reaches 1 per μm to where all do, is 0.08 eV.", "Up to 13 eV, the mean ε₂, smoothed, has peaks of 1.5 at 6.3 eV, 6.2 at 8.2 eV, 3.7 at 9.8 eV and 3.3 at 12.5 eV.", "The onsets share the error of HSE06's gap. In our tests on crystals other than halides to which it gave 4 to 6 eV, HSE06 missed 14 measured band gaps by 0.4 eV on average, nearly always too narrow, and 28 edges of absorption by as much, either way."]}, "run_times": {"this_property": ["HSE06 single point with band energies (28 atoms, 12 k-points, bands at 6 k-points): 26 s on 16 vCPUs (AMD EPYC).", "r²SCAN single point with independent-particle optics (28 atoms, 40 k-points, 90 empty bands): 12 min on 4 vCPUs (AMD EPYC).", "r²SCAN single point with independent-particle optics (28 atoms, 40 k-points, 1 k-point for the optics, 56 empty bands): 14 s on 16 vCPUs (AMD EPYC).", "Together these used 60 vCPU-minutes."]}}